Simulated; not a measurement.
{"property": "binding of a point defect to a dislocation", "host": "BAs", "host_structure": "zinc-blende", "dislocation": "90° Shockley partial", "burgers_vector": "1/6⟨112⟩, 1.95 Å long", "line": "⟨110⟩", "glide_plane": "{111}", "core": "As core", "form": "glide set, with the double-period reconstruction", "defect": "Sb in place of As", "series": ["Substitutes for As, and its vacancy, at the 90° Shockley partial (As core; double period) in BAs, by defect", "Sb in place of As at the dislocations of BAs, by dislocation"], "definition": "The defect's energy in the perfect crystal less that at its best place found at the core, each over the same cell without it, so that a positive value means attraction. The defect is defined by the atoms added and removed, and may take any shape. The main value has the Fermi level 15% of the way up each method's own gap, which is about as near to the middle as the clean cores stay neutral in both r²SCAN and HSE06, and on each side the charge that HSE06 makes stable there, among those found. The cores' own bands keep their filling.", "cell": "A periodic cell of 576 atoms, 13.5 Å long along the line, has two straight dislocations of opposite sign, joined by a ribbon of intrinsic stacking fault. Each lies 17 Å from the nearest other, and the cell was strained to cancel its mean stress, except along the line. The two cores are chemically unlike, and can carry opposite charges, which shifts each one's electrostatic potential. One dislocation takes the defect.", "method": "Plane-wave PAW DFT in our DFT code, at 0 K, with no vibrations or spin–orbit coupling. Every run has a cutoff of 330 eV (the middle of its fade, and below the program's default for many elements), with our DFT code's larger frozen core for As, and Gaussian smearing of 0.01 eV. r²SCAN relaxed the structures, at its own lattice. The values in HSE06 and a dielectric-dependent r²SCAN hybrid (10.7% exact exchange, which is 1/ε∞ in r²SCAN) are single points on those. Each supercell's energy follows our DFT code's search for lower electronic states, magnetic ones included. The reference is a perfect supercell of 576 atoms with the same length along the line. Forces are under 0.02 eV/Å, at the k-point (¼, ¼, ¼). Charged cells have Kumagai and Oba's correction, with r²SCAN's static permittivity (a mean of 9.4), and the two cells are aligned by the potential at the atoms farthest from the cores. A charge counts only where our own test finds its carriers bound to the defect, and not spread through the cell or along a core. A carrier that only a hybrid's own relaxation would trap is missed.", "search": "At the core the learned potential PET-MAD made 64 relaxations, from unlike sites and from random leaps. At each charge of the main search another learned potential relaxed 42 starts. DFT relaxed 22 structures: the lowest of those and some sites picked for their strain or bonding, and at other charges its own lowest and some with a bond opened. The perfect crystal was searched likewise, with 3 in DFT.", "known_errors": "This kind of calculation missed its small check against measurements. In Si, r²SCAN binds neutral O 44% and neutral B 90% more strongly than measured, and neutral Au 53% more weakly, though measurements average over sites. A weaker check of sites, mostly against images of nitride alloys, passed with 9 of 10: in eight cases in GaN, AlN and diamond (four from one experiment) r²SCAN puts the solute on the observed side of the core, as its size alone would, and in GaN it picks the dislocation that gathers more Al, but not the one that gathers more Mg. Binding energies in other hosts, and the charge levels, are unchecked. In 15 repeats, a cell with 1.8 times the atoms changed r²SCAN's binding by 0.025 eV (3%) on average, and by up to 0.08 eV (20%) for a charged dopant in GaAs. In 5, a longer line changed it by 0.016 eV (1%) on average. In 29 random cases, two searches from different seeds, one twice as wide and neither with exchanges of atoms, gave main values within 0.05 eV in 25. For a vacancy and an interstitial in SiC they differed by 0.6 and 0.7 eV (19 and 66%). In 6 cases the energy at some charge differed by over 0.1 eV, so the other charges and the levels are less sure. On 67 bindings in 14 semiconductors, r²SCAN in VASP differed by 0.024 eV (2%) on average, and at most by 0.18 eV (43%), for Cu in InP. That leaves out five in which VASP ended in another spin state, and those in which it gave no value. In 58 tests of r²SCAN, PBEsol and RPBE on small cells, these settings gave forces within 0.5% of those at 600 eV with the default cores.", "charge": {"at_the_core": 0, "in_the_perfect_crystal": 0}, "binding_energy_eV": {"HSE06": 0.5, "dielectric-dependent r²SCAN hybrid": 0.52}, "by_charge": {"+2": {"r²SCAN at the core": "leaves holes in a band", "r²SCAN in the perfect crystal": "leaves holes in a band"}, "0": {"r²SCAN at the core": "4 B at 2.24–2.27 Å, 0.0 μB", "r²SCAN in the perfect crystal": "4 B at 2.20 Å, 0.0 μB", "binding_eV": {"HSE06": 0.5}}, "−2": {"r²SCAN at the core": "4 B at 2.24–2.26 Å, 0.0 μB, but not stable while the clean core is neutral, so the core itself may hold these carriers", "r²SCAN in the perfect crystal": "leaves electrons in a band"}, "−3": {"r²SCAN at the core": "4 B at 2.24–2.26 Å, 1.0 μB, but not stable while the clean core is neutral, so the core itself may hold these carriers", "r²SCAN in the perfect crystal": "not calculated"}}, "charge_levels": {"about": "Transitions between the charges that count, in eV above the perfect crystal's valence edge, so with no shallow, hydrogen-like ones. HSE06 has only the charges that r²SCAN makes stable, or nearly so, in or near its gap, at the core or in the crystal. The core's are given only within the window in which the clean core stays neutral, as judged by the clean array's bands and by opening a bond to trap two carriers. Here it's narrowed by a deeper trap, which separate runs found by relaxing a guest's charged form without the guest.", "r²SCAN": {"crystal's_gap": 1.4, "in_the_perfect_crystal": "none found", "window": [0.11, 0.23], "at_the_core": "none found"}, "HSE06": {"crystal's_gap": 1.84, "in_the_perfect_crystal": "none found", "window": [0.13, 0.6], "at_the_core": "none found", "binding_eV_with_the_Fermi_level_at_the_window's_ends": [0.5, 0.5]}}, "by_place": {"about": "r²SCAN's binding at each unlike place that it relaxed, with the charge 0 there and in the perfect crystal.", "columns": ["x from the core's middle (Å)", "y", "the clean site's volume (% over the crystal's)", "nearest atoms", "binding (eV)"], "rows": [[0.3, 2.0, 9.5, "4 B at 2.24–2.27 Å"], [0.2, 2.0, 8.9, "4 B at 2.20–2.33 Å", 0.42], [-2.9, 2.1, 5.3, "4 B at 2.20–2.30 Å", 0.34], [-2.4, -0.8, 12.9, "3 B + 1 As at 2.17–2.64 Å", 0.17], [0.6, -0.9, 9.6, "3 B + 1 As at 2.17–2.63 Å", 0.14], [-7.7, 7.6, 0.3, "4 B at 2.20–2.21 Å", 0.02, "between the dislocations"], [-1.7, -3.6, -6.0, "4 B at 2.15–2.18 Å", -0.43]]}, "structures_in_r²SCAN": {"about": "Of the main states. Atoms are given in Å from the guest, with z along the line, and at the core y normal to {111}. The crystal's nearest neighbours are 2.07 Å apart. A Löwdin charge depends on its basis, and suits only a comparison of the two places.", "clean_core": {"period_ang": 6.77, "in_6.77_ang_of_line": {"rings_of_3_4_5_or_7_atoms": {"5": 4, "7": 8}, "atoms_without_their_four_usual_neighbours": {"As bonded to 1 As and 3 B": 4}}, "shortest_and_longest_bonds_ang": {"B–As": [2.02, 2.24], "As–As": [2.54, 2.55]}, "least_and_greatest_bond_angle_deg": [94, 134]}, "at_the_core": {"ang_from_the_core's_middle": 2.1, "side": "away from the extra half-plane (stretched)", "clean_site's_Voronoi_volume_percent_over_the_crystal's": 9.5, "clean_site's_neighbours": {"B": 4}, "nearest_atoms": "4 B at 2.24–2.27 Å", "ang_off_its_site": 0.02, "host_atoms_that_moved_over_0.3_bonds": 0, "Lowdin_charge_e": 0.85, "moment_added_to_the_cell_muB": 0.0, "atoms": ["Sb 0.00 0.00 0.00", "B 2.10 0.77 -0.07", "B -1.23 0.70 1.74", "B 0.60 -2.16 0.17", "B -1.24 0.70 -1.77", "As -0.44 -2.98 -1.36", "As -0.25 -0.03 3.41", "As -0.25 -0.03 -3.41", "As 1.94 2.85 -0.08", "As -1.14 2.80 1.64", "As 3.06 0.03 1.63", "As -1.14 2.80 -1.74", "As 3.03 0.04 -1.79", "As 0.25 -2.97 2.03", "As -3.25 0.03 1.61"]}, "in_the_perfect_crystal": {"nearest_atoms": "4 B at 2.20 Å", "ang_off_its_site": 0.0, "host_atoms_that_moved_over_0.3_bonds": 0, "Lowdin_charge_e": 0.91, "moment_added_to_the_cell_muB": 0.0, "relaxation_volume_from_the_cell's_pressure_ang3": 8.2, "atoms": ["Sb 0.00 0.00 0.00", "B -1.04 0.73 -1.79", "B -1.04 0.73 1.79", "B 2.08 0.73 0.00", "B 0.00 -2.20 0.00", "As -0.01 0.00 -3.41", "As -0.01 0.00 3.41", "As 2.96 0.00 -1.70", "As 2.96 0.00 1.70", "As -0.99 2.79 1.71", "As 0.98 -2.80 1.70", "As 1.98 2.79 0.00", "As -0.99 2.79 -1.71", "As 0.98 -2.80 -1.70", "As -2.96 0.00 -1.71", "As -1.97 -2.79 0.00", "As -2.96 0.00 1.71"]}}, "run_times": ["r²SCAN relaxation of the host alone in the dipole's cell, with a search for lower electronic states, in our DFT code (576 atoms): 20 s on one H100.", "a search of a defect's sites and shapes, with the learned potential PET-MAD, 2 runs (576 atoms): 225 to 294 s each on 16 vCPUs (AMD EPYC 9755).", "r²SCAN relaxation of the defect in the dipole's cell, with a search for lower electronic states, in our DFT code, 22 runs (576 atoms): 20 to 44 s each on one H100.", "relaxations with a learned potential, and not DFT, 7 runs (576 atoms): 4 to 12 s each on one shared H100.", "r²SCAN relaxation of the host after the guest has left, in the dipole's cell, with a search for lower electronic states, in our DFT code, 2 runs (576 atoms): 25 to 27 s each on one H100.", "HSE06 single point of the defect in the dipole's cell, with a search for lower electronic states, in our DFT code, 3 runs (576 atoms): 35 to 39 s each on one H100.", "HSE06 single point of the host alone in the dipole's cell, with a search for lower electronic states, in our DFT code (576 atoms): 34 s on one H100.", "r²SCAN relaxation of carriers that the clean core traps, in the dipole's cell, with a search for lower electronic states, in our DFT code, 2 runs (576 atoms): 22 s each on one H100.", "HSE06 single point of carriers that the clean core traps, in the dipole's cell, with a search for lower electronic states, in our DFT code (576 atoms): 34 s on one H100.", "dielectric-dependent r²SCAN hybrid single point of the defect in the dipole's cell, with a search for lower electronic states, in our DFT code (576 atoms): 44 s on one H100.", "dielectric-dependent r²SCAN hybrid single point of the host alone in the dipole's cell, with a search for lower electronic states, in our DFT code (576 atoms): 42 s on one H100.", "r²SCAN relaxation of the host alone in the perfect supercell, with a search for lower electronic states, in our DFT code (576 atoms): 20 s on one H100.", "r²SCAN relaxation of the defect in the perfect supercell, with a search for lower electronic states, in our DFT code, 3 runs (576 atoms): 23 to 25 s each on one H100.", "HSE06 single point of the defect in the perfect supercell, with a search for lower electronic states, in our DFT code (576 atoms): 37 s on one H100.", "HSE06 single point of the host alone in the perfect supercell, with a search for lower electronic states, in our DFT code (576 atoms): 38 s on one H100.", "dielectric-dependent r²SCAN hybrid single point of the defect in the perfect supercell, with a search for lower electronic states, in our DFT code (576 atoms): 46 s on one H100.", "dielectric-dependent r²SCAN hybrid single point of the host alone in the perfect supercell, with a search for lower electronic states, in our DFT code (576 atoms): 47 s on one H100."]}